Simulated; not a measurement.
{"formula": "MgCdZn2Se4", "space_group": "I-42m", "property": "point defect", "of": {"defect": "Mg vacancy"}, "method": {"name": "r²SCAN+rVV10 supercell at one k-point, searched from several starting structures in PBEsol, corrected for its size, and set against HSE06's band edges", "program": "VASP 6.6.1, with our DFT code for the band edges and the permittivity, and pydefect 0.10.1 for the correction", "known_error": "This sort of defect wasn't checked systematically, but donors' levels deeper than 0.1 eV were 0.4 eV from measured ones on average, and anion vacancies' 0.6 eV, and localised holes were up to 0.8 eV too deep; formation energies were 0.5 eV off for Schottky and Frenkel pairs, nearly all in halides, and a like calculation of neutral oxygen vacancies was 0.8 eV off."}, "notes": ["Charges from +4 to −2 were calculated, in a supercell of 48 atoms whose images lie 10.9 Å apart. There, at one mean-value k-point, away from Γ, VASP relaxed 35 defect structures with PBEsol, and then, with r²SCAN+rVV10, the best at each charge that the defect held. A relaxation stops, often at its first step in the second functional, once it is predicted to gain under 4 meV more in the first or 8 meV in the second, and that gain is counted. One that runs out of steps may have up to 50 meV left. The size correction (after Kumagai and Oba) uses a static permittivity of 8.7 to 8.8 by axis.", "At a charge of 0 or above, the vacancy's holes can bond the anions around it in many ways. So further starting structures brought those anions together, or moved one towards the empty site. The most promising new structures, if any, were also relaxed in r²SCAN+rVV10, and count where it finds them clearly lower. A still lower one isn't ruled out.", "The remaining notes are on the crystal's structure and ground state.", "The gap in r²SCAN+rVV10 is typically 20 to 30% too narrow, by our tests."], "caution": "Some of these results are doubtful; see the notes after them.", "values": {"host_band_gap_eV": 2.43, "stable_charges": [2, 0, -1, -2], "further_charges_may_be_stable": true, "transition_levels": [{"charges": "+2/0", "above_valence_band_eV": 0.46, "below_conduction_band_eV": 1.98}, {"charges": "0/-1", "above_valence_band_eV": null, "below_conduction_band_eV": null}, {"charges": "-1/-2", "above_valence_band_eV": 1.21, "below_conduction_band_eV": 1.22, "kind": "hole localised at the defect"}], "formation_energy_with_fermi_level_at_valence_band_top_eV": {"+2": 1.31, "0": 2.22, "-1": 2.7, "-2": 3.91}, "formation_energy_with_fermi_level_in_mid_gap_eV": 1.48, "growth_for_these_energies": {"favours_the_defect": "most", "chemical_potentials_from_elements_at_0_K_eV": {"Mg": -2.88}, "in_equilibrium_with": ["the phases into which the crystal would decompose, in its place", "solid MgSe from the Materials Project", "solid MgSe₂ from the Materials Project"]}, "opposite_growth": {"chemical_potentials_from_elements_at_0_K_eV": {"Mg": -1.49}, "in_equilibrium_with": ["the phases into which the crystal would decompose, in its place", "elemental Cd", "solid CdSe from the Materials Project", "solid MgSe from the Materials Project"], "adds_to_formation_energy_eV": 1.39}, "unpaired_electrons": {"+2": 0, "0": 0, "-1": 1, "-2": 0}, "capture_of_a_carrier": {"charge_before": -1, "captures": "electron", "zero_phonon_line_eV": 1.22, "relaxation_energy_eV": 0.43, "mean_phonon_energy_meV": 17, "huang_rhys_factor": 25.7, "classical_barrier_to_nonradiative_capture_eV": 0.36, "emission_peak_if_radiative_eV": 0.79, "emission_width_at_300_K_eV": 0.36}}, "structure": {"cell": {"a": 5.795, "c": 11.774}, "sites": [["Mg", "2a", 0, 0, 0], ["Cd", "2b", 0, 0, 0.5], ["Zn", "4d", 0, 0.5, 0.25], ["Se", "8i", 0.2438, 0.2438, 0.1343]], "relaxed_in": "r²SCAN+rVV10", "starting_structure": "a calculated one from the Alexandria database"}, "ground_state": {"method": "r²SCAN+rVV10", "program": "our DFT code", "energy_above_hull_meV_per_atom": 22, "magnetic_order": "none"}, "notes_on_the_results": {"notes": ["Aligned by the mean electrostatic potential, HSE06's valence-band top lies 0.32 eV below r²SCAN+rVV10's, and its conduction-band bottom 0.21 eV above r²SCAN+rVV10's, whose gap is 1.90 eV with the supercell's settings. Unless it is said below, a deep level stays put while those edges move, so its depth changes by that edge's shift.", "The level (+2/0) takes more than one electron at once, and there the charge +1 lies at most 0.46 eV higher (which is what a free hole adds to the charge of 0), so the size of any negative U isn't known. The level (0/−1) isn't settled, since if the localised hole comes out too deep, it comes out too near the valence band. The crossing (0/−2) doesn't depend on that, and lies 0.84 eV above the valence-band top. At the level (−1/−2) the hole is localised on a single Se (one with 1 Cd and 2 Zn neighbours). Its energy is taken from the orbital that it empties, in the distorted cell with that orbital filled, since r²SCAN would spread it out, and moves with the valence-band top from r²SCAN to HSE06.", "At a charge of −2, its 4 nearest Se (at first 2.55 Å away) move about 0.2 Å inwards. At a charge of 0, its 4 nearest Se (at first 2.55 Å away) move by 0.1 to 0.5 Å inwards, and two Se have formed a bond of 2.45 Å. At a charge of +2, one Se atom nearby moves 3.1 Å, into the empty site, and then has 3 Se at 2.50 to 2.76 Å. At a charge of −1 the defect has the localised hole. 60% of its orbital is on one Se, with 8% on another Se nearby. The first Se's 2 bonds to Zn, of 2.40 Å, lengthen by 0.08 Å, and its bond to Cd, of 2.57 Å, lengthens by 0.10 Å. The Se moves 0.30 Å relative to those neighbours.", "These energies put the crystal 22 meV per atom above its competing phases of other formulas, which is within the functional's error, so it is taken as level with them, which narrows the chemical potentials' range or fixes them.", "At a charge of −1 the defect can capture an electron from the conduction-band bottom, which frees 1.22 eV. The atoms then move, by 4.8 amu^½ Å in mass-weighted distance, and give 0.43 eV to phonons, so the emission peaks at 0.79 eV. Of that relaxation, 0.13 eV is the correction for the cell's size, mostly for the ions' polarisation beyond it. The motion and its forces are only those within the cell. By the forces that set off that motion, the phonons' mean energy is 17 meV, and so the Huang–Rhys factor is 26. That makes the band 0.20 eV wide at half its height in the cold, and 0.36 eV at 300 K. The two states' parabolas cross 0.36 eV up, which is the classical barrier to capture without light. Any error in HSE06's gap passes into these energies. Stiff modes rule the phonons' mean energy, so the Huang–Rhys factor is a lower bound. In our tests in GaN, this method's emission peaks were 0.15 to 0.9 eV too low.", "These numbers aren't settled, and are only for information. Counted from the valence-band top, the runs put the level (0/−1) at 0.47 eV.", "With the Fermi level less than 0.48 eV below the conduction-band bottom its energy is below zero, so it would form until it had pushed the Fermi level back.", "At a charge of +2 it has in effect become Se on Mg's site beside a vacancy of Se. No barrier to that change was calculated, so a plain vacancy may persist, with other levels. Only the nearest neighbours are listed, so longer bonds may be left out. HSE06 often makes so wide a gap too narrow, by a few tenths of an eV or, in the widest, by over 2 eV, so levels may lie further from one edge or both than is given, and one just inside the true gap may be missed. The edges' error also passes into the formation energies of charged states, and of those with a shallow or localised carrier."]}, "run_times": {"this_property": ["Our DFT code, r²SCAN single point, 2 runs (8 atoms): 9 s (75 k-points) and 13 s (200 k-points) on 4 vCPUs (AMD EPYC).", "Our DFT code, r²SCAN single point with band energies, 2 runs (8 atoms, 75 k-points): 9 s (bands at 3 k-points) and 21 s (bands at 49 k-points) on 4 vCPUs (AMD EPYC).", "Our DFT code, HSE06 single point with band energies (8 atoms, 75 k-points, bands at 1 k-point): 51 s on 16 vCPUs (AMD EPYC).", "Our DFT code, r²SCAN single point with band energies (8 atoms, 5×5×5 k-mesh, bands at 4 k-points): 11 s on 4 vCPUs (AMD EPYC).", "Our DFT code, r²SCAN DFPT Γ-point phonons, permittivity and Born charges with their ground state (8 atoms, 75 k-points, 6×6×6 k-mesh for the density and further k-points of its own for the field's response): 40 s on 16 vCPUs (AMD EPYC).", "pydefect, finite-size charge corrections, 41 runs: 2 to 5 s each on 4 vCPUs (AMD EPYC), summing to 99 s.", "Its runs, timed or not, include those on the perfect crystal, and any on an element, but not those behind its hull of competing phases."]}}